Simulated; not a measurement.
{"formula": "CaSn2N2", "space_group": "R-3m", "property": "phonon spectrum", "method": {"name": "harmonic phonons by finite displacements in r²SCAN+rVV10", "program": "The DFT code for the forces and phonopy 4.13 for the interpolation, with our own scripts for the force constants and sums", "known_error": "In our tests of r²SCAN on insulators without moments, the highest optical frequency at Γ, without any longitudinal shift, was typically 1.3% from the measured one (91 crystals) and the entropy at 298 K 1.2% (62), with nine in ten within about 6 and 4%, but one soft polar mode was 30% too low."}, "notes": ["The force constants are from frozen waves at 8 distinct wavevectors, on a superlattice that is at least 13 Å across.", "The LO–TO splitting is from Born charges and ε∞ found by perturbation theory with r²SCAN.", "The optical frequencies at Γ are without the shift of the longitudinal modes.", "The sums over the modes are given whether or not the crystal survives to each temperature, and leave out anharmonicity and thermal expansion.", "An instability between the calculated wavevectors could be missed, as could a weak one to a uniform strain.", "The Debye temperature is that of a Debye spectrum with the same mean frequency, and can lie far from the usual one, which rests on the sound waves.", "The dispersion's lines are in the reciprocal axes of the conventional cell, and run from Γ up to the wave that doubles the primitive cell. A point with * is interpolated, which is least sure for the lowest branches, and can make a real mode imaginary. At ζ = 0 the longitudinal modes have their shift for that direction.", "Wavevectors q are in the reciprocal axes of the conventional cell.", "The values leave out spin–orbit coupling.", "The remaining notes are on the crystal's structure and ground state.", "The gap in r²SCAN+rVV10 is typically 20 to 30% too narrow, by our tests."], "values": {"has_imaginary_modes": false, "highest_frequency_cm-1": 574, "optical_frequencies_at_gamma_cm-1": [65, 65, 123, 150, 150, 315, 351, 351, 362, 362, 464, 561], "highest_longitudinal_frequency_at_gamma_cm-1": 573, "frequencies_at_zone_boundary_cm-1": {"q = (0, 0, 3/2)": [14, 14, 30, 64, 64, 118, 150, 150, 320, 351, 351, 362, 362, 559, 574], "q = (1/2, 0, 1/2)": [105, 106, 110, 123, 144, 159, 196, 229, 317, 364, 369, 394, 405, 469, 511], "q = (0, 1/2, 1)": [105, 106, 112, 122, 146, 157, 197, 229, 317, 365, 368, 393, 409, 472, 508]}, "dispersion_cm-1": {"(ζ, 0, 0)": {"ζ = 0": [0, 0, 0, 65, 65, 123, 150, 154, 315, 351, 362, 362, 464, 494, 561], "ζ = 3/8*": [99, 101, 103, 113, 145, 150, 190, 238, 296, 366, 369, 390, 412, 469, 519], "ζ = 3/4": [72, 80, 87, 108, 127, 133, 173, 244, 263, 362, 370, 407, 429, 449, 542], "ζ = 9/8*": [36, 47, 73, 78, 96, 114, 157, 183, 295, 355, 365, 400, 422, 488, 557], "ζ = 3/2": [105, 106, 112, 122, 146, 157, 197, 229, 317, 365, 368, 393, 409, 472, 508]}, "(ζ, ζ, 0)": {"ζ = 0": [0, 0, 0, 65, 65, 123, 150, 154, 315, 351, 362, 362, 464, 494, 561], "ζ = 1/6*": [78, 96, 100, 113, 132, 134, 191, 254, 254, 376, 381, 403, 426, 444, 529], "ζ = 1/4": [111, 114, 121, 126, 137, 147, 228, 236, 290, 382, 388, 410, 432, 452, 496], "ζ = 1/3*": [123, 123, 131, 134, 137, 141, 221, 276, 277, 375, 381, 426, 458, 459, 478], "ζ = 1/2": [105, 106, 112, 122, 146, 157, 197, 229, 317, 365, 368, 393, 409, 472, 508]}, "(0, 0, ζ)": {"ζ = 0": [0, 0, 0, 65, 65, 123, 150, 150, 319, 351, 351, 362, 362, 561, 573], "ζ = 3/8*": [5, 5, 11, 65, 65, 123, 150, 150, 319, 351, 351, 362, 362, 560, 573], "ζ = 3/4*": [10, 10, 21, 64, 64, 121, 150, 150, 320, 351, 351, 362, 362, 560, 573], "ζ = 9/8*": [13, 13, 28, 64, 64, 119, 150, 150, 320, 351, 351, 362, 362, 560, 574], "ζ = 3/2": [14, 14, 30, 64, 64, 118, 150, 150, 320, 351, 351, 362, 362, 559, 574]}}, "density_of_states": {"bin_width_cm-1": 40, "percent_of_modes": [1, 4, 20, 16, 4, 7, 4, 5, 1, 16, 10, 7, 4, 3, 0]}, "mean_frequency_cm-1": 263, "mean_frequency_by_element_cm-1": {"Ca": 238, "Sn": 125, "N": 413}, "debye_temperature_of_the_mean_frequency_K": 504, "widest_gap_cm-1": 31, "branch_groups": [{"branches": 9, "range_cm-1": [0, 320], "kinetic_energy_percent": {"Sn": 65, "Ca": 32}}, {"branches": 6, "range_cm-1": [351, 574], "kinetic_energy_percent": {"N": 95}}], "zero_point_energy_meV_per_atom": 48.9, "vibrational_free_energy_meV_per_atom": {"50 K": 49, "100 K": 46, "200 K": 33, "298 K": 10, "600 K": -98, "1000 K": -298}, "vibrational_entropy_J_per_K_mol_atoms": {"50 K": 2.3, "100 K": 7.7, "200 K": 17.8, "298 K": 25.7, "600 K": 41.7, "1000 K": 54.1}, "isochoric_heat_capacity_J_per_K_mol_atoms": {"50 K": 4.9, "100 K": 11.0, "200 K": 18.2, "298 K": 21.3, "600 K": 23.9, "1000 K": 24.6}, "isochoric_specific_heat_at_298_K_J_per_g_K": 0.348, "mean_on_site_force_constant_N_per_m": {"Ca": 144, "Sn": 136, "N": 146}, "rms_displacement_along_one_axis_at_298_K_Å": {"Ca": 0.08, "Sn": 0.083, "N": 0.085}, "rms_displacement_along_one_axis_at_0_K_Å": {"Ca": 0.045, "Sn": 0.036, "N": 0.057}, "rms_displacement_by_axis_at_298_K_Å": {"Ca": {"c": 0.091, "perpendicular to c": 0.074}, "Sn": {"c": 0.088, "perpendicular to c": 0.081}, "N": {"c": 0.098, "perpendicular to c": 0.078}}}, "structure": {"cell": {"a": 3.344, "c": 28.279}, "sites": [["Ca", "3a", 0, 0, 0], ["Sn", "6c", 0, 0, 0.2356], ["N", "6c", 0, 0, 0.3873]], "relaxed_in": "r²SCAN+rVV10", "starting_structure": "a calculated one from the Alexandria database"}, "ground_state": {"method": "r²SCAN+rVV10", "program": "dft", "energy_above_hull_meV_per_atom": 98, "magnetic_order": "none"}, "notes_on_the_results": {"notes": ["The zone's boundary is listed only where a wave doubles the cell. The softest mode there has 78% of its kinetic energy on Sn and 13% on Ca, and moves the atoms mostly perpendicular to c."]}, "run_times": {"this_property": ["r²SCAN+rVV10 single point (5 atoms, 512 k-points): 12 s on 4 vCPUs (AMD EPYC).", "r²SCAN+rVV10 single point, 41 runs: from 8 s (5 atoms, 512 k-points) to 31 s (20 atoms, 128 k-points) on 16 vCPUs (AMD EPYC), summing to 13 min.", "r²SCAN DFPT permittivity and Born charges with their ground state (5 atoms, 169 k-points, further k-points of its own for the field's response): 40 s on 4 vCPUs (AMD EPYC).", "phonopy, phonon spectrum and thermal properties from given force constants (5 atoms): 2 s on 4 vCPUs (AMD EPYC).", "phonopy, phonon density of states from given force constants (5 atoms): 2 s on 4 vCPUs (AMD EPYC).", "phonopy, phonon dispersion from given force constants (5 atoms): 2 s on 4 vCPUs (AMD EPYC).", "Together these used 3.6 vCPU-hours."]}}